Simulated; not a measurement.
{"formula": "Ni4GaAl", "space_group": "C2/m", "property": "relaxed structure and formation energy", "method": {"name": "r²SCAN", "program": "dft", "known_error": "On alloys and other crystals with few anions or none in our tests, it missed measured formation enthalpies by 0.05 eV per atom and volumes by 1.5% on average. Its competing phases and elements may have used any of our builds. Put on one zero, their energies agreed within 0.13 meV per atom in nine of ten, but about one magnetic run in fifty ended in another state."}, "notes": ["A learned potential took the relaxation's first steps, and DFT finished it. No distortion of lower symmetry was looked for, except any that an order of spins or orbitals brings, so the crystal may be unstable against one.", "The hull is built from a list of measured and predicted phases of these elements, in the same method. Most of those were relaxed by a learned potential and then loosely by DFT, which in a few left the potential's cell as it was.", "In our tests the cohesive energies of 22 transition metals missed by 0.4 eV per atom on average, and a compound carries its elements' errors in proportion.", "The states at the Fermi level are averaged over about 0.1 eV.", "A label such as Ni1 counts that element's sites, in the structure's order.", "The formation energy is relative to ferromagnetic fcc Ni, α-Ga and fcc Al.", "Our list of phases has no other structure of this formula, so none was compared."], "structure": {"cell": {"a": 8.469, "b": 2.634, "c": 6.625, "beta": 113.02}, "sites": [["Ni", "4i", 0.3342, 0, 0.6671], ["Ni", "4i", 0.3363, 0, 0.1683], ["Ga", "2a", 0, 0, 0], ["Al", "2c", 0, 0, 0.5]], "relaxed_in": "r²SCAN", "before_relaxation": {"source": "a calculated one from the Alexandria database", "space_group": "C2/m", "cell": {"a": 8.53, "b": 2.666, "c": 6.749, "beta": 113.24}, "sites": [["Ni", "4i", 0.3348, 0, 0.6664], ["Ni", "4i", 0.3358, 0, 0.1693], ["Ga", "2a", 0, 0, 0], ["Al", "2c", 0, 0, 0.5]]}}, "values": {"formation_energy_eV_per_atom": -0.339, "energy_above_hull_meV_per_atom": 90, "cohesive_energy_eV_per_atom": 4.51, "band_gap_eV": 0.0, "states_at_fermi_level_per_eV_per_atom": 0.55, "unenhanced_sommerfeld_coefficient_mJ_per_K2_per_mol_of_atoms": 1.29, "density_g_per_cm3": 8.09, "volume_Å3_per_atom": 11.34, "magnetic_order": "none", "dimensions_of_bonding": 3, "is_polar": false, "nearest_neighbours_Å": {"Ni–Al": 2.47, "Ni–Ga": 2.47}, "neighbours": {"Ni1": "3 Al (2 at 2.48 and 1 at 2.61 Å), 2 Ga at 2.48 Å and 7 Ni at 2.49 to 2.63 Å [cuboctahedron]", "Ni2": "2 Al at 2.47 Å, 3 Ga (2 at 2.47 and 1 at 2.62 Å) and 7 Ni at 2.50 to 2.63 Å [cuboctahedron]", "Ga": "10 Ni (4 at 2.47, 4 at 2.48 and 2 at 2.62 Å) and 2 Ga at 2.63 Å [cuboctahedron]", "Al": "10 Ni (4 at 2.47, 4 at 2.48 and 2 at 2.61 Å) and 2 Al at 2.63 Å [cuboctahedron]"}, "shortest_distances_of_other_pairs_Å": {"Ga–Al": 3.31}, "lowest_mixture_of_other_formulas": [{"formula": "Ni3Al", "space_group": "Pm-3m", "share_of_atoms": 0.333, "formation_energy_eV_per_atom": -0.424, "structure_is_from": "the Materials Project"}, {"formula": "Ni5Ga3", "space_group": "Cmmm", "share_of_atoms": 0.333, "formation_energy_eV_per_atom": -0.359, "structure_is_from": "the Materials Project"}, {"formula": "Ni5GaAl2", "space_group": "Cmmm", "share_of_atoms": 0.333, "formation_energy_eV_per_atom": -0.502, "structure_is_from": "OQMD"}], "energy_above_that_mixture_meV_per_atom": 90}, "notes_on_the_results": {"notes": ["No lower state came from starting with parallel spins."]}, "run_times": {"relaxation_and_ground_state": ["The learned potential PET-OMat, first guess at the structure, which DFT may not use (6 atoms): 10 s on 4 vCPUs (AMD EPYC).", "r²SCAN single point, 5 runs (6 atoms): from 10 s (135 k-points, spin-polarised) to 26 s (1,458 k-points) on 4 vCPUs (AMD EPYC), summing to 80 s.", "r²SCAN relaxation, 2 runs (6 atoms, 5 steps): 11 s (600 k-points) and 12 s (1,458 k-points) on 16 vCPUs (AMD EPYC).", "r²SCAN single point with band energies (6 atoms, 735 k-points, bands at 862 k-points): 11 s on 16 vCPUs (AMD EPYC).", "Together these used 15 vCPU-minutes."]}}